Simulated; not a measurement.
{"formula": "YTi(PO4)2", "space_group": "C2", "property": "band gap and magnetic moments under pressure", "method": {"name": "r²SCAN+U (U = 1.4 eV on Ti), from cells of slightly less and more volume with the shape and atoms relaxed, at 0 K", "program": "dft", "known_error": "In our tests of r²SCAN on nine mostly stiff crystals without moments, the gap's dE/d ln V was on average 1.0 eV from the measured one and its dE/dP 7 meV per GPa, though a soft crystal's error per GPa can be many times that, and those tests say nothing of a magnet's slopes."}, "notes": ["The remaining notes are on the crystal's structure and ground state.", "r²SCAN+U can choose the wrong magnetic order, or give one to a crystal that really has none.", "A U can give moments to a compound with one d electron that really has none, as it does the metal SrVO₃, and VO₂, whose ions really pair."], "caution": "Some of these results are doubtful; see the notes after them.", "structure": {"cell": {"a": 7.818, "b": 5.245, "c": 7.04, "beta": 92.36}, "sites": [["Y", "2a", 0, 0, 0], ["Ti", "2b", 0, 0.9534, 0.5], ["P", "4c", 0.1362, 0.4493, 0.2628], ["O", "4c", 0.0068, 0.2262, 0.2809], ["O", "4c", 0.0451, 0.7112, 0.2566], ["O", "4c", 0.2206, 0.3978, 0.0741], ["O", "4c", 0.2424, 0.9406, 0.5633]], "relaxed_in": "r²SCAN+U (U = 1.4 eV on Ti)", "starting_structure": "a calculated one from the Alexandria database"}, "values": {"gap_slope_with_pressure_meV_per_GPa": 4.7, "gap_slope_with_log_volume_eV": -0.31, "least_direct_gap_slope_with_log_volume_eV": 0.6, "log_moment_slope_with_log_volume": 0.11, "hydrostatic_bulk_modulus_GPa": 66.2}, "ground_state": {"method": "r²SCAN+U", "program": "dft", "energy_above_hull_meV_per_atom": 44, "band_gap_eV": 2.19, "magnetic_order": "ferromagnetic", "kind_of_order_is_decided_in_this_method": false}, "notes_on_the_results": {"notes": ["With 2% less and more volume (steps of 0.02 in ln V), and the shape and atoms relaxed, in the same magnetic order, the pressure changes by +1.50 and −1.15 GPa, which is a bulk modulus of 66.2 GPa. Each 1% of volume changes a by 0.69%, b by 0.32% and c by −0.01%, and the angles too.", "The r²SCAN+U gap changes by +7 meV when squeezed and by −5 meV when stretched, so dE/d ln V is −0.31 eV and dE/dP is 4.7 meV per GPa.", "The least direct gap changes by −12 meV when squeezed and by +12 meV when stretched, so its dE/d ln V is 0.60 eV and its dE/dP is −9.0 meV per GPa.", "The integral of the spin density's size, which is 0.09 μB per atom, changes by −0.23% when squeezed and by +0.23% when stretched, so d ln m/d ln V is 0.11. The net moment doesn't change.", "A slope of under 1 eV in the volume is within the method's error, so even its sign is unsure.", "The remaining notes are on the crystal's structure and ground state.", "The crystal's relaxation moved far from the starting structure.", "The magnetic order is undecided, since the lowest states are too close to rank with confidence.", "The gap depends on the order: in r²SCAN+U and on the same k-points, another state, with opposed spins and no net moment, has a gap that is 0.15 eV wider."]}, "run_times": {"this_property": ["r²SCAN+U relaxation in a fixed cell, 9 runs (12 atoms, 288 k-points, spin-polarised): from 24 s (2 steps) to 66 s (6 steps) on 16 vCPUs (AMD EPYC), summing to 7.0 min.", "r²SCAN+U single point with band energies, 3 runs (12 atoms, 288 k-points, bands at 47 k-points, spin-polarised): 16 to 22 s each on 16 vCPUs (AMD EPYC), summing to 58 s.", "Together these used 2.1 vCPU-hours."]}}